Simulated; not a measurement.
{"series": "Knocking atoms off bare α-quartz SiO₂(0001), closed by siloxane bridges, then modified (added HF: 7 in the cell, or 4.9 per nm²), along the normal", "what_changes": "the kicked atoms", "about": "These values are gathered from the members' own records, and the series may have further members that aren't given here. A pair of members is compared in the methods that have both. The methods disagree on it if two put it in opposite orders, each by more than any stated margin, and it's otherwise too close to tell if one is within that margin. Signs are counted likewise. A percentage is null where the mean size is within the margin. Agreement between methods doesn't show that they're right.", "quantities": [{"quantity": "the least kick that takes it off, in eV", "methods_and_checks": ["Molecular dynamics in r²SCAN in VASP, on few k-points, with each threshold found to within 3%. Where surfaces are compared, each has one site, chosen for its few bonds to the host, and beside a foreign atom if any is. It needn't be the easiest site. A group's atoms all get the same velocity, and the threshold for a recoil of just one of them could be quite different. A sample was searched again in other functionals. Three thresholds in r²SCAN were checked against electron-beam damage. A threshold's largest part is the energy to free an atom, which was checked by 24 elements' cohesive energies, without zero-point or spin–orbit terms. In r²SCAN those are a mean of 0.36 eV (6%) off, and the differences between elements 0.51 eV (25%), of which 94% have the right sign. The three thresholds meet the marks that were set beforehand, and those differences miss theirs, of 20%. Neither check has a surface of this sort, so it's unchecked."], "members": [{"member": "Si(OH)₂ from atom 64, with 2 bonds to O", "note": "SiO(OH)₂ leaves. Its own record lists doubts.", "r²SCAN": 18.6, "PBEsol": 18.2, "RPBE": 14.6}, {"member": "SiF₂ from atom 124, with 2 bonds to O", "note": "SiF₂O leaves. Its own record lists doubts.", "r²SCAN": 17.3}]}, {"quantity": "the frozen removal energy, in eV", "methods_and_checks": ["In VASP, on few k-points. The energy to take the kicked atoms far away with every atom frozen, theirs and the slab's, as single points on the r²SCAN structure. The slab and the free atoms are each neutral, and each the lowest that a few starting spins led to. The other methods start from r²SCAN's electronic states, and only rVV10 has long-range dispersion. Nothing relaxes, so it's more than a desorption energy. It can't be measured."], "members": [{"member": "Si(OH)₂ from atom 64, with 2 bonds to O", "note": "Its own record lists doubts.", "r²SCAN": 11.52, "r²SCAN+rVV10": 11.83, "PBEsol": 11.46, "RPBE": 10.0, "HSE06": 11.23}, {"member": "SiF₂ from atom 124, with 2 bonds to O", "note": "Its own record lists doubts.", "r²SCAN": 10.5, "r²SCAN+rVV10": 10.75, "PBEsol": 10.41, "RPBE": 9.2, "HSE06": 10.22}], "agreement": {"margin": 0.1, "all methods": {"on_each_member's_sign": {"agree": 2, "disagree": 0}, "on_each_pair's_order": {"agree": 1, "disagree": 0}}, "r²SCAN+rVV10 against r²SCAN": {"on_each_member's_sign": {"agree": 2, "disagree": 0}, "on_each_pair's_order": {"agree": 1, "disagree": 0}, "mean_difference": 0.28, "mean_absolute_difference_as_percent_of_the_mean_size": 2.5, "mean_absolute_difference_in_changes_between_members_as_percent_of_their_mean_size": 5.9}, "PBEsol against r²SCAN": {"on_each_member's_sign": {"agree": 2, "disagree": 0}, "on_each_pair's_order": {"agree": 1, "disagree": 0}, "mean_difference": -0.075, "mean_absolute_difference_as_percent_of_the_mean_size": 0.7, "mean_absolute_difference_in_changes_between_members_as_percent_of_their_mean_size": 2.9}, "RPBE against r²SCAN": {"on_each_member's_sign": {"agree": 2, "disagree": 0}, "on_each_pair's_order": {"agree": 1, "disagree": 0}, "mean_difference": -1.41, "mean_absolute_difference_as_percent_of_the_mean_size": 12.8, "mean_absolute_difference_in_changes_between_members_as_percent_of_their_mean_size": 21.6}, "HSE06 against r²SCAN": {"on_each_member's_sign": {"agree": 2, "disagree": 0}, "on_each_pair's_order": {"agree": 1, "disagree": 0}, "mean_difference": -0.285, "mean_absolute_difference_as_percent_of_the_mean_size": 2.6, "mean_absolute_difference_in_changes_between_members_as_percent_of_their_mean_size": 1.0}}}]}